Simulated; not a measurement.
{"formula": "SrZnB2O5", "space_group": "C2", "property": "infrared spectrum", "method": {"name": "r²SCAN, from the harmonic vibrations at Γ and the Born charges", "program": "dft", "known_error": "In our tests of r²SCAN on 200 measured infrared and Raman lines of 41 crystals, half of the frequencies were within 1.6% and nine in ten within 7%, soft ones worst, but no intensity was compared with a measurement."}, "notes": ["By symmetry, the optical modes are 11A + 13B, seen in both Raman and infrared spectra.", "Only a few kinds of bond are examined in naming a mode's motion, so it may also stretch others.", "The lines are at their harmonic, transverse frequencies. Stability away from Γ wasn't calculated. Intensities are areas, averaged over directions and for a mole of the formula as it's written. A relative one has the largest as 100. Brackets give the direction of the field that is absorbed. Only the main shares of the kinetic energy are given.", "The remaining notes are on the crystal's structure and ground state.", "The gap in r²SCAN is typically 20 to 30% too narrow, by our tests."], "caution": "Some of these results are doubtful; see the notes after them.", "structure": {"cell": {"a": 6.214, "b": 9.062, "c": 3.816, "beta": 98.05}, "sites": [["Sr", "2a", 0, 0, 0], ["Zn", "2b", 0, 0.4157, 0.5], ["B", "4c", 0.1789, 0.7046, 0.3702], ["O", "2b", 0, 0.7716, 0.5], ["O", "4c", 0.1991, 0.2922, 0.8123], ["O", "4c", 0.226, 0.5591, 0.4235]], "relaxed_in": "r²SCAN", "starting_structure": "a calculated one, made by putting other elements into a structure from the Materials Project or the Crystallography Open Database and relaxing it with the learned potential PET-OMat"}, "values": {"infrared_active_lines": 24, "strongest_line_cm-1": 1364, "its_intensity_km_per_mol": 2116, "total_intensity_km_per_mol": 6322, "highest_polar_longitudinal_frequency_cm-1": 1494, "lines": [{"frequency_cm-1": 105, "symmetry": "B (⊥ b)", "relative_intensity": 0, "raman_active": true, "kinetic_energy": "Zn 61%, Sr 25%"}, {"frequency_cm-1": 108, "symmetry": "A (∥ b)", "relative_intensity": 3, "raman_active": true, "kinetic_energy": "Sr 60%, Zn 26%"}, {"frequency_cm-1": 148, "symmetry": "B (⊥ b)", "relative_intensity": 7, "raman_active": true, "kinetic_energy": "O 50%, Sr 31%"}, {"frequency_cm-1": 165, "symmetry": "B (⊥ b)", "relative_intensity": 4, "raman_active": true, "kinetic_energy": "Sr 56%, O 24%, Zn 16%"}, {"frequency_cm-1": 179, "symmetry": "B (⊥ b)", "relative_intensity": 4, "raman_active": true, "kinetic_energy": "O 72%"}, {"frequency_cm-1": 185, "symmetry": "A (∥ b)", "relative_intensity": 1, "raman_active": true, "kinetic_energy": "O 90%"}, {"frequency_cm-1": 217, "symmetry": "B (⊥ b)", "relative_intensity": 4, "raman_active": true, "kinetic_energy": "O 70%, Zn 16%"}, {"frequency_cm-1": 234, "symmetry": "A (∥ b)", "relative_intensity": 11, "raman_active": true, "kinetic_energy": "O 60%, Zn 28%"}, {"frequency_cm-1": 272, "symmetry": "B (⊥ b)", "relative_intensity": 2, "raman_active": true, "kinetic_energy": "O 82%"}, {"frequency_cm-1": 330, "symmetry": "A (∥ b)", "relative_intensity": 2, "raman_active": true, "kinetic_energy": "O 96%", "motion": "bends B₂O₅ groups"}, {"frequency_cm-1": 407, "symmetry": "A (∥ b)", "relative_intensity": 5, "raman_active": true, "kinetic_energy": "O 81%", "motion": "stretches Zn–O"}, {"frequency_cm-1": 439, "symmetry": "B (⊥ b)", "relative_intensity": 9, "raman_active": true, "kinetic_energy": "O 81%, Zn 17%", "motion": "stretches Zn–O"}, {"frequency_cm-1": 467, "symmetry": "B (⊥ b)", "relative_intensity": 0, "raman_active": true, "kinetic_energy": "O 73%, B 19%", "motion": "bends B₂O₅ groups"}, {"frequency_cm-1": 482, "symmetry": "A (∥ b)", "relative_intensity": 2, "raman_active": true, "kinetic_energy": "O 79%", "motion": "bends B₂O₅ groups"}, {"frequency_cm-1": 629, "symmetry": "B (⊥ b)", "relative_intensity": 10, "raman_active": true, "kinetic_energy": "O 83%, B 16%", "motion": "bends B₂O₅ groups"}, {"frequency_cm-1": 664, "symmetry": "A (∥ b)", "relative_intensity": 0, "raman_active": true, "kinetic_energy": "O 85%, B 15%", "motion": "bends B₂O₅ groups"}, {"frequency_cm-1": 715, "symmetry": "B (⊥ b)", "relative_intensity": 13, "raman_active": true, "kinetic_energy": "B 74%, O 25%", "motion": "bends B₂O₅ groups"}, {"frequency_cm-1": 738, "symmetry": "A (∥ b)", "relative_intensity": 0, "raman_active": true, "kinetic_energy": "B 71%, O 29%", "motion": "bends B₂O₅ groups"}, {"frequency_cm-1": 835, "symmetry": "A (∥ b)", "relative_intensity": 0, "raman_active": true, "kinetic_energy": "O 85%", "motion": "stretches B–O symmetrically"}, {"frequency_cm-1": 1001, "symmetry": "B (⊥ b)", "relative_intensity": 1, "raman_active": true, "kinetic_energy": "O 98%", "motion": "stretches B–O"}, {"frequency_cm-1": 1158, "symmetry": "B (⊥ b)", "relative_intensity": 90, "raman_active": true, "kinetic_energy": "B 61%, O 39%", "motion": "stretches B–O"}, {"frequency_cm-1": 1282, "symmetry": "A (∥ b)", "relative_intensity": 12, "raman_active": true, "kinetic_energy": "B 71%, O 29%", "motion": "stretches B–O symmetrically"}, {"frequency_cm-1": 1349, "symmetry": "B (⊥ b)", "relative_intensity": 18, "raman_active": true, "kinetic_energy": "B 73%, O 27%", "motion": "stretches B–O antisymmetrically"}, {"frequency_cm-1": 1364, "symmetry": "A (∥ b)", "relative_intensity": 100, "raman_active": true, "kinetic_energy": "B 76%, O 24%", "motion": "stretches B–O antisymmetrically"}]}, "ground_state": {"method": "r²SCAN", "program": "dft", "energy_above_hull_meV_per_atom": 23, "magnetic_order": "none"}, "notes_on_the_results": {"notes": ["The second strongest line, at 1158 cm⁻¹, is 90% as strong as the strongest, so a small error could make them change places.", "The Born charges, as means over directions and each element's atoms, are 2.48 for Sr, 2.04 for Zn, 2.06 for B and −1.73 for O. A line's dipole needn't follow from the mean Born charges, since their principal values run from 1.46 to 2.35 for Zn, from 0.62 to 2.89 for B and from −2.82 to −0.78 for O."]}, "run_times": {"this_property": ["r²SCAN DFPT Γ-point phonons, permittivity and Born charges with their ground state (9 atoms, 96 k-points, further k-points of its own for the field's response): 58 s on 4 vCPUs (Intel Xeon)."]}}